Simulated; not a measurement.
{"formula": "CuInW2O8", "space_group": "C2/c", "property": "band gap", "method": {"name": "HSE06, without phonons or spin–orbit coupling, but for the values that name the coupling", "program": "dft", "known_error": "In our tests on nine compounds of Cu with an early transition metal, HSE06 was usually too wide, by 0.3 eV on average, and in two such oxides of Ag it was within 0.25."}, "notes": ["HSE06's band edges were sought on its k-mesh, at points where the ground state's bands lie at or near their edges, and where its own levels pointed to a narrower gap. So a place that symmetry doesn't fix is usually taken from those bands, and is only rough.", "The change that spin–orbit coupling makes to the gap is from HSE06 made self-consistent with it.", "Coordinates of k are in the reciprocal axes of the conventional cell."], "structure": {"cell": {"a": 9.583, "b": 11.667, "c": 4.97, "beta": 91.46}, "sites": [["Cu", "4e", 0, 0.1554, 0.25], ["In", "4e", 0, 0.6619, 0.25], ["W", "8f", 0.2412, 0.0883, 0.7474], ["O", "8f", 0.1187, 0.1877, 0.5963], ["O", "8f", 0.1292, 0.3178, 0.1024], ["O", "8f", 0.1454, 0.4474, 0.5618], ["O", "8f", 0.1419, 0.0502, 0.0563]], "relaxed_in": "r²SCAN", "starting_structure": "a measured one from the Crystallography Open Database"}, "values": {"band_gap_eV": 1.69, "gap_type": "indirect", "valence_top_at": "near k = (0.68, 0, 0.48)", "conduction_bottom_at": "near k = (0.13, 0.98, −0.24)", "least_direct_gap_eV": 1.75, "least_direct_gap_at": "near k = (0.73, 0, 0.35)", "band_gap_with_spin_orbit_eV": 1.67, "least_direct_gap_with_spin_orbit_eV": 1.72}, "ground_state": {"method": "r²SCAN", "program": "dft", "energy_above_hull_meV_per_atom": 0, "band_gap_eV": 0.82, "band_gap_with_spin_orbit_eV": 0.81, "magnetic_order": "none"}, "run_times": {"this_property": ["HSE06 single point with band energies, 2 runs (24 atoms): 26 s (16 k-points, bands at 3 k-points) and 40 s (54 k-points, bands at 4 k-points) on 16 vCPUs (AMD EPYC).", "HSE06+SOC single point with band energies (24 atoms, 16 k-points, bands at 3 k-points): 2.2 min on 32 vCPUs (AMD EPYC).", "Together these used 89 vCPU-minutes."]}}